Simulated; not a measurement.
{"step": "Si3H8* → SiH3SiHSiH3* + H*", "covered_by": "CO*, 10 in the cell, or 8.6 a nm²", "face": "NiSi(111)", "about": "Part of a network of reactions for the thermal atomic layer deposition of NiSi on itself. The slab was cut from the crystal at rev-vdW-DF2's lattice (a = 5.156, b = 3.364, c = 5.600 Å), and is 8.2 Å thick, with its lowest 57% of atoms held and Ni and Si outermost. In rev-vdW-DF2 it had the lowest surface energy, by only 1 to 3%, of 39 endings of 9 low-index faces that aren't polar, each in its smallest cell, at chemical potentials midway between those of the film's equilibria with its two neighbouring solids. In rev-vdW-DF2's tests of this slab with Cl, CO and an adatom, a finer k-mesh than the energies' moved an energy of adsorption by up to 0.01 eV (0.8%), a wider cell (where the site was the same) by 0.009 eV (0.7%), and more held layers by 0.03 eV (2.3%), where the percentages are of those energies' mean size.", "method": "Plane-wave PAW DFT in our DFT code. rev-vdW-DF2 made the structures and vibrations, from starts that learned potentials proposed, and r²SCAN+rVV10, optB88-vdW and RPBE are single points on those structures. optB88-vdW is close kin to rev-vdW-DF2, so their agreement shows little. RPBE has no dispersion, so it binds large fragments too weakly, to the slab and to each other. A star marks what is adsorbed. Energies are electronic, with no zero-point energy unless they say so. PET-MAD ran with D3 dispersion. The slab is Ni42Si48, with its lowest 51 atoms held, in a cell of 1.16 nm² by 27.5 Å, with a dipole correction. Its k-mesh is 2×2 shifted for structures and 3×3 shifted for energies, which are extrapolated from a Gaussian smearing of 0.2 eV. Each energy had a search for lower electronic states. rev-vdW-DF2's also tested for a magnet, and the other methods have spin only where it found one. In a bond or a structure the slab's atoms are marked (s) and the layer's (l), and z is from the slab's highest atom under the layer alone. Atoms count as bonded within 1.22 times the sum of their covalent radii plus 0.1 Å, and hollows of different stacking aren't told apart. Wavenumbers are with the slab held still, so by the reduced mass the stretch of a bond to one of its atoms is too low, by up to about half where that atom is much the lighter. The layer is held still too, so the stretch of a heavy atom's bond to one of its light atoms can be several times too low. The layer's copies are spectators, and whatever the equation names is added to them. Every structure has that same count, which stay whole on the slab but are arranged anew, and its energy is taken against the layer alone, as its own search arranged it, which needn't be the lowest way. What is added can squeeze the spectators into the rest of a small cell, which can cost more than on a wide face at this coverage. Only a metal atom that is added, bare or in a complex, may bond to spectators, and not if one of its ligands is their like. Any other bond to one counts as another species, and so as another step. Whether such a layer would form, or last at a process's temperature, isn't tested here. Each reactant and product is at its lowest found, in a cell of its own with the whole layer. But Si3H8* was sought by landing the free molecule, so a lower form may lie behind a barrier. A path may pass through such a form, and the values still count from the given one.", "the_layer_alone_in_rev-vdW-DF2": {"copies_by_their_bonds": {"C to 1 Ni": 6, "C to 2 Si": 2, "C to 1 Ni and 3 Si; O to 1 Si": 2}, "it_rebuilds_the_face": "It moves atoms of the slab by up to about 0.8 Å."}, "search": "The learned potential PET-MAD began 18 scans and 40 guesses with the bonds half made, tried tops in 112 further arrangements of the spectators, and refined the lowest. DFT tried 2 of its lowest paths, and a lower one may exist. Moves between sites, of the spectators too, are taken to be faster than the step.", "known_errors": ["Against 15 barriers of small molecules on Ru, Rh, Ir and NiAl, derived from measurements (three are those of functionals that match molecular beams, one of them RPBE), the mean absolute error was 0.41 eV (46% of the mean size) in rev-vdW-DF2, 0.50 (55%) in r²SCAN+rVV10, 0.35 (39%) in optB88-vdW and 0.16 (18%) in RPBE. On average rev-vdW-DF2 put the 7 from the gas 0.56 eV (77%) too low, the 5 splittings on the surface 0.29 eV (31%) too low and the 3 recombinations 0.28 eV (22%) too high. In rev-vdW-DF2, 29 differences between them of over 0.2 eV (0.87 on average) were 58% off, and 86% had the right sign. So rev-vdW-DF2 missed our pass mark (0.2 eV and 25%, with differences under 50% off and 85% right in sign). RPBE met it. Trends between faces are barely tested. No measured case had a halogen, a precursor or a large ligand, or was on Mo or a silicide.", "That check is of clean faces. Among spectators only two values were checked, water's binding among O on Ru and CO's barrier to burning among O on Rh (with 0.44 of a layer, against the measured 0.5), and the mean absolute error was 0.18 eV (20% of the mean size) in rev-vdW-DF2, 0.33 (37%) in r²SCAN+rVV10, 0.18 (21%) in optB88-vdW and 0.27 (30%) in RPBE. These are too few for a pass.", "A lower arrangement may exist. A fragment that is no step's reactant has seldom had such a start.", "Of 161 random states and tops on covered faces, a search twice as long from another seed found one lower by over 0.1 eV for 29 (18%), by 1.12 eV at most, and only a higher one for 25. It found one for 1 of the 2 that had none.", "In 14 random cases with no spin in the narrower cells, VASP's r²SCAN+rVV10 gave the saddles' heights over their two ends within 0.008 eV of this program's on average (1.0% of their mean size), and 0.04 eV at worst."], "outcome": "The top is a saddle that was converged on DFT's forces, with a negative curvature along its mode. DFT relaxations from its two sides gave the structures before and after it. Those could stop at 0.05 eV/Å, so either may be a shelf and no true minimum.", "top_above_the_reactants_eV": {"covered": {"rev-vdW-DF2": 1.74, "r²SCAN+rVV10": 1.77, "optB88-vdW": 1.85, "RPBE": 2.68, "range": "0.94 eV, 47% of their mean size (0.11 eV without RPBE)"}}, "top_above_the_free_molecule_eV": {"covered": {"rev-vdW-DF2": 1.29, "r²SCAN+rVV10": 1.32, "optB88-vdW": 1.22, "RPBE": 3.03, "range": "1.81 eV, 106% of their mean size (0.10 eV without RPBE)", "signs": "agree"}}, "top_above_the_products_eV": {"covered": {"r²SCAN+rVV10": 1.28, "optB88-vdW": 1.56, "RPBE": 1.91}}, "reaction_energy_eV": {"covered": {"r²SCAN+rVV10": 0.49, "optB88-vdW": 0.29, "RPBE": 0.77, "signs": "agree"}, "clean": {"rev-vdW-DF2": -1.34, "r²SCAN+rVV10": -1.53, "optB88-vdW": -1.34, "RPBE": -1.32}}, "rates": {"about": "By transition-state theory, at kT/h over the highest in free energy of the top and the two sides, with no tunnelling, diffusion or count of equivalent paths. Where two fragments meet, a constant is per site, and is to be multiplied by both coverages. The adsorbate's atoms vibrate harmonically on a rigid slab, with imaginary modes and those under 50 cm⁻¹ raised to that, which understates the entropy of what is loosely bound. They leave out the layer's own vibrations and the entropy of its arrangements.", "°C": [200, 300, 400], "forward": {"rev-vdW-DF2_zero_point_change_to_the_top_eV": -0.04, "rev-vdW-DF2_prefactor_over_the_top_at_300_°C_per_s": "6.8e+10", "log10_rate_constant_per_s": {"rev-vdW-DF2": [-7.2, -4.1, -1.9], "r²SCAN+rVV10": [-7.5, -4.3, -2.1], "optB88-vdW": [-8.3, -5.0, -2.7], "RPBE": [-17.2, -12.4, -8.9], "range": [10.0, 8.3, 7.0], "range_without_RPBE": [1.1, 0.9, 0.8]}}, "backward": {"rev-vdW-DF2_zero_point_change_to_the_top_eV": -0.08, "rev-vdW-DF2_prefactor_over_the_top_at_300_°C_per_s": "4.9e+12", "log10_rate_constant_per_s": {"rev-vdW-DF2": [-2.0, 0.6, 2.4], "r²SCAN+rVV10": [-0.2, 2.1, 3.7], "optB88-vdW": [-3.1, -0.3, 1.6], "RPBE": [-6.9, -3.5, -1.0], "range": [6.7, 5.6, 4.7], "range_without_RPBE": [2.9, 2.4, 2.1]}}, "from_the_gas": {"about": "Of an ideal gas that is trapped at every collision, and then either leaves or takes this step, on 15 sites a nm². It assumes a free way to where the path begins, which may be a ready hole in the layer, so the real chance may be orders of magnitude lower.", "collisions_per_site_and_s_at_10_Pa": [8400.0, 7600.0, 7000.0], "log10_chance_per_collision_if_the_way_in_is_free": {"rev-vdW-DF2": [-19.8, -17.2, -15.5], "r²SCAN+rVV10": [-20.0, -17.5, -15.6], "optB88-vdW": [-19.0, -16.6, -14.9], "RPBE": [-38.2, -32.5, -28.4], "range": [19.2, 15.9, 13.5], "range_without_RPBE": [1.0, 0.9, 0.7]}}}, "in_rev-vdW-DF2": {"apart": {"Si3H8*": "it lies clear of the slab", "H*": "H to 1 Si", "SiH3SiHSiH3*": "Si to 1 Si"}, "along_the_path": {"before": {"eV_against_the_top_on_the_structures_mesh": -0.87, "parting_Si5–H6_Å": 1.5, "bonded": "it lies clear of the slab"}, "top": {"eV_against_the_top_on_the_structures_mesh": 0.0, "parting_Si5–H6_Å": 1.72, "bonded": "Si to 1 Si; H to 1 Si"}, "after": {"eV_against_the_top_on_the_structures_mesh": -0.51, "parting_Si5–H6_Å": 2.78, "bonded": "Si to 1 Si; H to 1 Si"}}, "at_the_top": {"bonds_to_the_slab_Å": {"Si5–Si(s)": [2.75], "H6–Si(s)": [1.82]}, "own_bonds_Å": {"Si1–H2": 1.49, "Si1–H3": 1.5, "Si1–H4": 1.49, "Si1–Si5": 2.38, "Si5–H6": 1.72, "Si5–H7": 1.49, "Si5–Si8": 2.37, "Si8–H9": 1.5, "Si8–H10": 1.49, "Si8–H11": 1.49}, "bader_charge_e": -0.05, "bader_charges_e": {"Si1": 1.99, "Si5": 0.94, "Si8": 1.98}, "work_function_eV": {"the_layer_alone": 5.61, "with_it": 5.25}, "wavenumbers_cm-1": "136i 47 84 90 127 149 175 214 241 353 409 455 464 517 527 543 674 711 815 841 861 909 910 913 924 967 2130 2132 2155 2155 2176 2189 2201", "to_the_nearest_spectators_Å": ["H6–C(l) 2.77", "Si1–O(l) 2.99", "Si8–O(l) 3.22"], "structure_Å": "Si1 0.00 0.00 4.24; H2 -0.22 -1.39 3.73; H3 0.96 -0.04 5.38; H4 -1.28 0.60 4.71; Si5 1.14 1.35 2.64; H6 1.00 0.16 1.41; H7 2.55 1.14 3.09; Si8 0.82 3.64 3.16; H9 0.27 4.34 1.96; H10 -0.08 3.88 4.32; H11 2.18 4.19 3.45; Si(s) 2.02 2.18 0.17; Si(s) 1.16 -0.73 -0.17; C(l) -0.27 -1.96 0.15; O(l) -2.16 0.09 2.17; O(l) -2.34 3.19 2.79"}}, "notes": ["On the clean face's lowest proposed path DFT found no saddle, as it only falls towards the products, so there is no top to compare.", "In RPBE the reactant lies above the free molecule at this structure, so barriers and rates from that state mean little there."], "doubts": ["Some of these results are doubtful; see the notes after them."], "notes_on_the_results": {"doubts": ["Si3H8*, with the layer, moves an atom of the slab by about 0.89 Å, so it doesn't simply lie on the face as that was cut.", "In rev-vdW-DF2 3 of 5 starts of Si3H8* on the clean face didn't stay as they were. The lowest of those became SiH3SiH2SiH2* + H*, 0.87 eV below the given state, which may be short-lived.", "H*, with the layer, moves an atom of the slab by about 0.84 Å, so it doesn't simply lie on the face as that was cut.", "The top, with the layer, moves an atom of the slab by about 1.05 Å, so it doesn't simply lie on the face as that was cut."]}, "run_times": ["a search for a fragment's layers with the learned potential PET-MAD (132 atoms): 4,384 s on 16 vCPUs (AMD EPYC).", "anneals by molecular dynamics, and relaxations with a learned potential, and not DFT (110 atoms): 133 s on one shared H100.", "relaxations with a learned potential, and not DFT (110 atoms): 2 s on one shared H100.", "rev-vdW-DF2 relaxation of a slab in our DFT code, 5 runs (110 atoms): 96 to 243 s each on 16 vCPUs (AMD EPYC, Intel Xeon).", "rev-vdW-DF2 single point on a slab in our DFT code, with a search for lower electronic states, 4 runs (110 to 121 atoms): 45 to 745 s each on 16 vCPUs (AMD EPYC, Intel Xeon).", "a search for a fragment's poses with the learned potential PET-MAD (101 atoms): 1,032 s on 16 vCPUs (AMD EPYC).", "a search for a step's saddles with the learned potential PET-MAD, 2 runs (101 to 121 atoms): 1,921 to 2,530 s each on 16 vCPUs (AMD EPYC, Intel Xeon).", "a search for a fragment's poses among spectators with the learned potential PET-MAD (121 atoms): 2,109 s on 16 vCPUs (AMD EPYC).", "rev-vdW-DF2 search for a saddle and its ends in our DFT code, with the learned potential PET-MAD choosing the steps (121 atoms): 4,608 s on 16 vCPUs (AMD EPYC).", "r²SCAN+rVV10 single point on a slab in our DFT code, with a search for lower electronic states, 2 runs (110 to 121 atoms): 196 to 323 s each on 16 vCPUs (AMD EPYC, Intel Xeon).", "optB88-vdW single point on a slab in our DFT code, with a search for lower electronic states, 2 runs (110 to 121 atoms): 102 to 154 s each on 16 vCPUs (AMD EPYC, Intel Xeon).", "RPBE single point on a slab in our DFT code, with a search for lower electronic states, 2 runs (110 to 121 atoms): 91 to 96 s each on 16 vCPUs (AMD EPYC, Intel Xeon).", "rev-vdW-DF2 force constants of an adsorbate by finite differences in our DFT code, 2 runs (121 atoms): 510 to 924 s each on 16 vCPUs (AMD EPYC, Intel Xeon)."]}